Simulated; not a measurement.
{"formula": "TmCu2Ge2", "space_group": "I4/mmm", "property": "barrier to an atom's migration", "of": {"atom": "Cu", "mechanism": "interstitial", "path": "the easiest that leads in all three directions"}, "method": {"name": "r²SCAN in a supercell, on paths from nudged elastic bands in the learned potential PET-OMat", "program": "Our DFT code, with UPET 0.3.1 and ASE 3.30 for the paths", "known_error": ""}, "notes": ["The barrier is the least energy, above the lowest form of one isolated interstitial, at which the hops that were found join into one network in three directions. The energy to make the interstitial, its binding to other defects, and zero-point motion are left out.", "The supercell has 45 atoms and repeats every 9.9 Å, with the crystal's lattice held. The interstitial is neutral, since the crystal is a metal.", "The potential's own figures, the hops' lengths and the size corrections come from structures that the learned potential PET-OMat relaxed and DFT didn't. The potential was trained on PBE.", "Each energy has its own size correction, for the strain between the defect and its periodic copies, which the potential finds in a cell of 270 atoms.", "The search follows a limited number of forms and hops, and can miss a lower path.", "Fixed settings of the search for hops, unless a run says otherwise: BFGS relaxes the defect's forms to 0.015 eV/Å or for 150 steps, whichever comes first. Each hop is first relaxed halfway along, in up to 5 of the roomiest ways past the atoms in between. Only hops that may bear on a barrier, and a few more, get a band, by one of those ways. Another way gets one only if its middle lies below that band's top, so a lower way can be missed. A band starts with 5 to 9 images between its ends, and has springs of 1 eV/Å² and the improved tangent. FIRE moves it to 0.3 eV/Å or for 25 steps, and then, with its top image climbing and looser limits for the others, to 0.04 eV/Å or for 80 steps. A band that passes a resting place is split there. A top image that hasn't settled is then moved on its own, by BFGS. A hop is given up if its ends relax to other places, if over 0.12 eV/Å is left on its top image, or if an atom jumps over 2.2 Å between images. In a larger cell BFGS relaxes each form and saddle to 0.01 eV/Å or for 110 steps, with a saddle kept from moving along its unstable mode, or along its band if none is found. It counts as lost there if its fastest atom's distance to one of its 4 nearest neighbours changes by over 0.3 Å. Any band still running 120 minutes into the search is stopped, and so is any relaxation at 180 minutes.", "Fixed settings of the denser bands in PET-OMat: up to 12 hops that still have no saddle, and may decide the easiest path or the barrier that was asked for, get such bands from two starts, and keep the lower. Those have 7 to 35 images between their ends, whatever number the run has set, and springs of 5 eV/Å². FIRE moves them whole for up to 250 steps, and only then do their top images climb, by BFGS. They are given up 220 minutes into the search, and in this potential the search's other two limits on time are 180 minutes longer than usual.", "Fixed settings of DFT's correction of a hop: it takes up to 10 quasi-Newton steps, which start from the potential's force constants and move no atom over 0.2 Å. They end once the next is predicted to change the energy by under 0.02 eV, or 0.06 after the last that is allowed, and that change is added. A saddle whose first forces reach 0.15 eV/Å (rms) is also tested by a step off it, if any step is left.", "The remaining notes are on the crystal's structure and ground state.", "Tm is calculated as trivalent, with its 4f electrons held in the core, so their moment and levels are left out. Its PAW file is pslibrary's, regenerated with an added f projector that was set by agreement with VASP."], "caution": "Some of these results are doubtful; see the notes after them.", "values": {"barrier_in_all_three_directions_eV": 0.54, "hops_calculated_in_DFT": [{"between": "form A and form A", "atoms_move_by_Å": [2.17, 2.16], "saddle_above_the_lowest_form_eV": 0.42}, {"between": "form A and form B", "atoms_move_by_Å": [2.58, 2.17], "saddle_above_the_lowest_form_eV": 0.54}], "neighbours_of_the_atom_that_moves_farthest": {"at_the_limiting_saddle": "2 Ge at 2.19 to 2.36 Å and 1 Cu at 2.23 Å", "nearest_other_atom_there": "Tm at 2.63 Å", "nearest_Ge_there_had_they_not_moved": "1.58 to 2.40 Å", "nearest_Ge_when_it_is_on_its_lattice_site": "4 at 2.41 Å"}, "size_correction_in_the_barrier_eV": -0.04, "by_the_learned_potential_alone": {"barrier_in_all_three_directions_eV": 0.65, "energies_along_the_limiting_hop_without_size_correction_eV": [0.01, 0.16, 0.48, 0.69, 0.68, 0.55, 0.37], "limiting_hop_bows_by_Å": 0.4}}, "structure": {"cell": {"a": 3.984, "c": 10.262}, "sites": [["Tm", "2a", 0, 0, 0], ["Cu", "4d", 0, 0.5, 0.25], ["Ge", "4e", 0, 0, 0.382]], "relaxed_in": "r²SCAN", "starting_structure": "a calculated one from the Materials Project"}, "ground_state": {"method": "r²SCAN", "program": "our DFT code", "energy_above_hull_meV_per_atom": 0, "magnetic_order_without_4f_moments": "none"}, "notes_on_the_results": {"notes": ["As the potential relaxes it, without DFT, the interstitial can rest in several forms. Form A is at (0.00, 0.00, 0.17), with 4 Cu at 2.36 Å, 5 Ge at 2.40 to 2.75 Å and 1 Tm at 2.43 Å. Form B, which is 0.25 eV higher, is at (0.00, 0.50, 0.00), with 4 Ge at 2.41 Å, 2 Tm at 2.43 Å and 2 Cu at 2.56 Å.", "For the interstitial, DFT's energy is that of a structure which the potential relaxed and DFT didn't, since DFT's forces on it were already small.", "On the potential's interstitial and saddle, r²SCAN found forces of 0.06 eV/Å (rms). Relaxing the saddle in r²SCAN moved atoms by up to 0.13 Å. That took 1 step for the saddle.", "Of 14 candidate hops, the potential has a finished band for 8. The search dropped 5 of the 14 beforehand, for lying over about 5 eV halfway or for sliding to another resting place. With no correction for the cell's size, it has the limiting hop's top at 0.69 eV. The lowest hops that this calculation left to the potential are one from form A to form A, in which 2 atoms move together, by 2.17 and 2.16 Å, with its top at 0.56 eV; one from form B to form B, in which 2 atoms move together, by 2.58 and 2.55 Å, at 0.79 eV. Those with no finished band include one from form B to form B, of 2.81 Å along ⟨110⟩, whose roughly relaxed middle lies at 1.56 eV.", "The easiest path, which crosses the crystal in the ab plane, takes 0.29 eV, by a calculation that rests partly on structures which only the potential relaxed.", "To the potential this lattice is squeezed, with a mean pressure of 2.4 GPa, which can shift its own values.", "In the supercell the potential has 0.56 eV for the saddle that limits its own easiest path, and on the same structures, with no atom moved, a second potential, MACE-MPA-0, has 0.57 eV.", "The remaining notes are on the crystal's structure and ground state.", "Learned potentials relaxed some other structures of this formula and put them higher, and DFT didn't calculate them, so one may still be lower."]}, "run_times": {"this_property": ["The learned potential PET-OMat, relaxations and nudged elastic bands for an interstitial's hops, then single points of the smaller cell in MACE-MPA-0 (46 atoms, at least 8 paths, minima and saddles relaxed again with 271 atoms): 24 min on 16 vCPUs (Intel Xeon).", "The learned potential PET-OMat, finite-difference Hessian to precondition DFT's steps, 3 runs (46 atoms): 21 to 36 s each on 4 vCPUs (Intel Xeon), summing to 79 s.", "Our DFT code, r²SCAN single point, 5 runs (46 atoms, 72 k-points): 65 s to 3.2 min each on 16 vCPUs (Intel Xeon), summing to 9.0 min.", "Together these used 8.8 vCPU-hours."]}}